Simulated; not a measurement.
{"what": "the O 1s and Si 2p XPS lines at a defect", "defect": "interstitial O", "place": "1.3 Å into the amorphous SiO₂ from interface 1, orthorhombic HfO₂(100) under amorphous SiO₂", "stack": "orthorhombic HfO₂(100) on amorphous SiO₂", "series": ["XPS lines: interstitial O in a stack of orthorhombic HfO₂(100) on amorphous SiO₂, by its depth at interface 1, orthorhombic HfO₂(100) under amorphous SiO₂"], "model": "The clean cell has 261 atoms and is 11.3 × 11.3 Å in the plane. It repeats 13 Å of orthorhombic HfO₂ and 13 Å of amorphous SiO₂, with no vacuum. The periodic stack has 13 Å of orthorhombic HfO₂(100), at its own lattice, and 13 Å of amorphous SiO₂, with two abrupt interfaces and no hydrogen. The crystal's longest axis is normal to the interfaces, so it is polarised along them, and not across them. The glass was melted and quenched between the crystal's faces, with springs to keep the crystal whole, on the learned potential NEP89, and then annealed on the learned potential PET-MAD, while a restraint kept the layers from polarising along the normal. This one was chosen from 8 that r²SCAN relaxed, by their energies, gaps, built-in fields and odd coordinations. r²SCAN aged it by keeping whichever of 210 local disturbances lowered it, and relaxed its atoms and its period. It is one model of many possible local structures.", "method": "XPS binding energies by ΔSCF in VASP 6.6.1, with plane waves to 420 eV and PAW potentials, in the screened hybrid HSE06, the meta-GGA r²SCAN and the GGA PBEsol, each self-consistent. A binding energy is the total energy with one core electron taken from one atom, less the ground state's, with the atoms held. The valence electrons relax about the hole. The hole is spherical and has no spin, and the other core electrons are frozen, so there are no multiplets, spin–orbit splittings, satellites or widths. The structures were relaxed beforehand in our DFT code's HSE06. The runs have the one k-point (¼, ¼, ¼). The electron leaves the cell, and the hole's periodic images are removed by this study's own solution of Komsa and Pasquarello's model, with the layers' calculated optical permittivities. That leaves a lone hole at its nearest interface, with the thick layer on each side going on for ever, and with any layer of under 8.5 Å between them as it is. No layer has free carriers. The defect has the lowest form that a search found near its site, from starts that were built by rule or proposed by learned potentials. It's named as it was built, and its bonds show what it became. Only a few of the added and near atoms have a hole. Most near ones were picked for a bond to an added atom or for the largest change of their potential in our DFT code, so they aren't typical. Each charge has the spin that a search for lower electronic states found in our DFT code, and keeps it with the hole. Of the charges that stayed at the defect, those given are up to three that HSE06 has lowest as the Fermi level crosses the gap of orthorhombic HfO₂, with the one at its top, and the neutral one of a bare O vacancy. None under −4 was tried, and those over +4 only for some impurities and added protons. The defect's own images are removed by that model too, with static permittivities, and its cell is lined up with the clean stack at the far atoms. The PAW files are Hf_sv_GW, O and Si_GW. VASP's warning from BRMIX comes once, as a charged cell's run starts from neutral atoms' densities, and is harmless there. Where mixing didn't settle, a run went on by direct minimisation, and any error from FEXCP is that first try's.", "known_errors": "Against measurements, this study's HSE06 values (r²SCAN's at metals) were off on average by 0.32 eV (28.4%) in 55 shifts of atoms at interfaces or defects (with the right sign in 50 of the 51 of 0.3 eV or more), 0.33 eV (12.1%) in 16 shifts between layers (with the right sign in 16 of the 16 of 0.3 eV or more) and 0.42 eV (42% of a typical shift of 1 eV) in 38 lines counted from another element's or from a metal's Fermi level. Our marks are 25% with nine right signs in ten for each of the first two groups, and 0.5 eV for the third. By those, the first misses. Without GeO₂'s values, whose miss led us to change Ge's PAW file, the first group was 0.29 eV (26.6%) off, and the first misses. 49 more measured values have no calculated one. A measured peak's assignment to a bonding is itself often inferred, and some were measured on another shell, as Ga's and Ge's 3d. Of the shifts in the first two groups, O's 12 were 0.50 eV (32.1%) off; Si's 36 were 0.20 eV (10.8%) off. As a test of the frozen core, HSE06's shifts between gas molecules were set against all-electron ΔSCF in PySCF: O 1s was, on average over 15 shifts, 0.02 eV (1%) off; Si 2p was, on average over 5 shifts, 0.26 eV (12%) too large. In r²SCAN, a cell of twice the area moved six shifts in three clean stacks by up to 0.04 eV (4% of a shift of 1 eV), and a 4 × 4 mesh of k-points by up to 0.01. A shift between two layers includes this model's interface dipole. Its error can only be judged from the band offsets, which have the functional's own error too. In our DFT code's HSE06 its barrier for holes from orthorhombic HfO₂ into amorphous SiO₂, as a mean over its interfaces, is 0.52 eV (52%) under the median of 2 laboratories' measurements. Over this study's defects the size checks average 0.02, 0.03 and 0.07 eV at charges 0, ±1 and ±2 (about 9, 3 and 6% of the initial-state changes), though far-reaching forms have none. At ±3 and ±4, where few have one, the correction for the defect's images averages 0.4 eV (25%). No higher charge has one, so those are the least sure. ", "notes": ["A hole and its periodic images can pull an empty level under the filled ones, and the lowest state then has electrons in that level, which sudden photoemission need not put there. Where that happened or was likely, or the run didn't settle, the value is instead that of the state which direct minimisation reaches from the ground state's orbitals, with no empty bands, of which VASP warns. That is so in r²SCAN for O262 in charge 0, and in PBEsol for O241 in charge 0.", "No value is given where the hole pulls an empty level under the filled ones, and draws electrons into it, which sudden photoemission need not do. That is so in PBEsol for O262 in charge 0."], "conventions": "A shift is positive where the binding energy is higher, and counts from a layer's mean line in the clean stack: O 1s from that of the orthorhombic HfO₂ and Si 2p from that of the amorphous SiO₂. A mean line is that of the layer's regular inner atoms, with their mean initial state and the mean screening of up to three of them. A shift's initial-state part is that of the core's Kohn–Sham level in the ground state, and its final-state part is the rest, which comes from how the hole is screened. Each binding energy is calculated as a difference from the same line in a gas, and put on an absolute scale by the measured O 1s at 539.9 eV in H₂O (as given in Huang, J. Chem. Theory Comput., 20, 7990, 2024) and Si 2p at 107.3 eV in SiH₄ (as given in Ozaki, arXiv:1607.05544, 2016). A shift uses no measured value. The valence edge of orthorhombic HfO₂ is its bulk's, at the layer's middle in the clean stack, in each functional's own bands, and a crystal's includes spin–orbit coupling. Its distance from this cell's last filled level is our DFT code's, with r²SCAN's for PBEsol. A measurement from the Fermi level is higher by that level's height over the edge. An IAO charge is an atom's charge in our DFT code's intrinsic atomic orbitals, in HSE06, without the hole. Atoms keep their numbers in the clean stack. A depth counts from the plane that divides two layers, which an interface's own atoms can lie on either side of. Interface 1 is orthorhombic HfO₂(100) under amorphous SiO₂. Interface 2 is orthorhombic HfO₂(100) over amorphous SiO₂. Added atoms follow the last. A change is an atom's binding energy with the defect, less its own in the clean stack. Places in Å count from the defect's centre, with z across the layers. A size check is what a cell of twice the area, relaxed again, would add to a line's initial-state part, going by the potential at that atom in our DFT code's HSE06. The values don't include it.", "mean_lines_of_the_clean_stack": [{"line": "O 1s", "layer": "orthorhombic HfO₂", "inner_atoms": 46, "of_which_a_hole_counts_in_the_mean": 3, "shift_eV": "the zero", "O 1s binding energy from the valence edge of orthorhombic HfO₂, eV": {"HSE06": 527.34, "r²SCAN": 528.09, "PBEsol": 528.5}, "standard_deviation_of_their_initial_state_shifts_in_PBEsol_eV": 0.2, "slope_of_the_layer's_initial_state_shifts_along_z_in_PBEsol_eV_per_nm": 0.03, "part of the line that is screening by the other layers, in the continuum model, eV": 0.05}, {"line": "Si 2p", "layer": "amorphous SiO₂", "inner_atoms": 22, "of_which_a_hole_counts_in_the_mean": 3, "shift_eV": "the zero", "Si 2p binding energy from the valence edge of orthorhombic HfO₂, eV": {"HSE06": 100.07, "r²SCAN": 100.82, "PBEsol": 100.92}, "standard_deviation_of_their_initial_state_shifts_in_PBEsol_eV": 0.18, "slope_of_the_layer's_initial_state_shifts_along_z_in_PBEsol_eV_per_nm": -0.21, "part of the line that is screening by the other layers, in the continuum model, eV": -0.11}, {"line": "O 1s", "layer": "amorphous SiO₂", "inner_atoms": 40, "of_which_a_hole_counts_in_the_mean": 3, "shift_eV": {"HSE06": 1.78, "r²SCAN": 1.85, "PBEsol": 1.77}, "O 1s binding energy from the valence edge of orthorhombic HfO₂, eV": {"HSE06": 529.12, "r²SCAN": 529.94, "PBEsol": 530.27}, "standard_deviation_of_their_initial_state_shifts_in_PBEsol_eV": 0.16, "slope_of_the_layer's_initial_state_shifts_along_z_in_PBEsol_eV_per_nm": -0.21, "part of the line that is screening by the other layers, in the continuum model, eV": -0.1}], "the_same_atoms_in_the_clean_stack": [{"atom": "Si169", "place": "0.5 Å into the amorphous SiO₂ from interface 1", "bonds_angstrom": {"O254": 1.567, "O233": 1.603, "O214": 1.606, "O242": 1.669}, "iao_charge": 1.78, "Si 2p shift, eV": {"HSE06": -0.09, "r²SCAN": -0.14, "PBEsol": -0.17}, "parts_of_PBEsol's_shift_eV": {"initial_state": 0.32, "final_state": -0.49}}, {"atom": "O241", "place": "0.3 Å into the amorphous SiO₂ from interface 1", "bonds_angstrom": {"Si165": 1.668, "Hf48": 2.061, "Hf41": 2.367}, "bond_angles_degrees": [96, 100, 138], "iao_charge": -0.83, "O 1s shift, eV": {"HSE06": 1.2, "r²SCAN": 1.22, "PBEsol": 1.14}, "parts_of_PBEsol's_shift_eV": {"initial_state": 0.55, "final_state": 0.59}}], "with_the_defect": [{"charge": "0", "net_spin_moment_mu_B": 0, "Fermi levels at which our DFT code's HSE06 has it lowest of the charges that stayed at the defect, in eV over the valence edge of orthorhombic HfO₂ where that layer comes nearest, in a gap of 6.03 eV": [0.0, 2.16], "place": "1.3 Å into the amorphous SiO₂ from interface 1", "new_bonds_angstrom": {"Si165–O262": 1.68, "O241–O262": 1.42}, "broken_bonds_angstrom": {"Si165–O241": 2.46}, "atoms_with_a_hole": [{"atom": "O262", "which": "added", "place": "1.3 Å into the amorphous SiO₂ from interface 1", "bonds_angstrom": {"O241": 1.42, "Si165": 1.679}, "bond_angles_degrees": [105], "iao_charge": -0.45, "O 1s shift, eV": {"HSE06": 2.77, "r²SCAN": 2.67}, "size_check_eV": -0.01}, {"atom": "Si169", "which": "4.1 Å from the defect's centre", "place": "0.4 Å into the amorphous SiO₂ from interface 1", "bonds_angstrom": {"O254": 1.565, "O233": 1.605, "O214": 1.606, "O242": 1.668}, "iao_charge": 1.77, "Si 2p shift, eV": {"HSE06": -0.07, "r²SCAN": -0.12, "PBEsol": -0.15}, "parts_of_PBEsol's_shift_eV": {"initial_state": 0.33, "final_state": -0.48}, "change_eV": {"HSE06": 0.02, "r²SCAN": 0.02, "PBEsol": 0.02}, "parts_of_PBEsol's_change_eV": {"initial_state": 0.01, "final_state": 0.01}, "size_check_eV": 0.0}, {"atom": "O241", "which": "bonded to the added O", "place": "0.1 Å into the orthorhombic HfO₂ from interface 1", "bonds_angstrom": {"O262": 1.42, "Hf48": 2.034, "Hf41": 2.162}, "bond_angles_degrees": [114, 122, 123], "iao_charge": -0.38, "O 1s shift, eV": {"HSE06": 2.75, "r²SCAN": 2.7, "PBEsol": 2.64}, "parts_of_PBEsol's_shift_eV": {"initial_state": 2.15, "final_state": 0.49}, "change_eV": {"HSE06": 1.55, "r²SCAN": 1.48, "PBEsol": 1.5}, "parts_of_PBEsol's_change_eV": {"initial_state": 1.6, "final_state": -0.1}, "size_check_eV": 0.0}], "near_atoms_angstrom": {"O262": [0.0, 0.0, 0.0], "O241": [-0.1, -0.19, -1.4], "Si165": [0.29, 1.64, 0.19], "O190": [1.06, 2.02, -1.19], "O213": [1.23, 1.73, 1.47], "O239": [-1.11, 2.46, 0.49], "Hf48": [-1.84, -0.73, -2.31], "O211": [-0.03, -0.51, 3.07], "O197": [-1.57, -2.45, -1.19], "Hf41": [1.4, 0.56, -2.76], "O145": [-3.07, -0.26, -0.74], "O240": [-2.47, -0.47, 2.29], "O147": [-1.27, 2.66, -2.03], "O254": [3.44, -0.88, 0.64], "O214": [3.22, 0.31, -1.76], "O210": [1.98, -2.04, 2.37], "Si172": [-1.49, -0.02, 3.5], "Si169": [3.95, -0.78, -0.84]}, "PBEsol's initial-state changes of the near atoms' lines, with no hole, eV": {"O241 1s": 1.6, "Si165 2p": -0.21, "O190 1s": 0.11, "O213 1s": -0.08, "O239 1s": -0.02, "Hf48 4f": -0.18, "O211 1s": 0.02, "O197 1s": -0.11, "Hf41 4f": -0.04, "O145 1s": -0.05, "O240 1s": 0.0, "O147 1s": -0.03, "O254 1s": 0.0, "O214 1s": 0.04, "O210 1s": -0.01, "Si172 2p": 0.06}}, {"charge": "−2", "net_spin_moment_mu_B": 0, "Fermi levels at which our DFT code's HSE06 has it lowest of the charges that stayed at the defect, in eV over the valence edge of orthorhombic HfO₂ where that layer comes nearest, in a gap of 6.03 eV": [2.18, 6.03], "place": "0.6 Å into the amorphous SiO₂ from interface 1", "new_bonds_angstrom": {"Hf46–O262": 2.05, "Si169–O262": 1.59}, "broken_bonds_angstrom": {"Hf46–O98": 2.89, "Hf46–O103": 2.97, "Si169–O242": 2.76}, "atoms_with_a_hole": [{"atom": "O262", "which": "added", "place": "0.6 Å into the amorphous SiO₂ from interface 1", "bonds_angstrom": {"Si169": 1.592, "Hf46": 2.055}, "bond_angles_degrees": [98], "iao_charge": -0.89, "O 1s shift, eV": {"HSE06": -1.1, "r²SCAN": -1.04, "PBEsol": -1.0}, "parts_of_PBEsol's_shift_eV": {"initial_state": -1.72, "final_state": 0.72}, "size_check_eV": 0.06}, {"atom": "Si169", "which": "bonded to the added O", "place": "0.5 Å into the amorphous SiO₂ from interface 1", "bonds_angstrom": {"O262": 1.592, "O254": 1.598, "O233": 1.628, "O214": 1.643}, "iao_charge": 1.74, "Si 2p shift, eV": {"HSE06": -1.78, "r²SCAN": -1.79, "PBEsol": -1.71}, "parts_of_PBEsol's_shift_eV": {"initial_state": -1.19, "final_state": -0.52}, "change_eV": {"HSE06": -1.69, "r²SCAN": -1.64, "PBEsol": -1.54}, "parts_of_PBEsol's_change_eV": {"initial_state": -1.51, "final_state": -0.03}, "size_check_eV": -0.02}, {"atom": "O241", "which": "2.9 Å from the defect's centre", "place": "0.2 Å into the amorphous SiO₂ from interface 1", "bonds_angstrom": {"Si165": 1.663, "Hf48": 2.056, "Hf41": 2.319}, "bond_angles_degrees": [98, 100, 139], "iao_charge": -0.82, "O 1s shift, eV": {"HSE06": 0.64, "r²SCAN": 0.68, "PBEsol": 0.65}, "parts_of_PBEsol's_shift_eV": {"initial_state": 0.05, "final_state": 0.6}, "change_eV": {"HSE06": -0.56, "r²SCAN": -0.54, "PBEsol": -0.49}, "parts_of_PBEsol's_change_eV": {"initial_state": -0.51, "final_state": 0.02}, "size_check_eV": 0.05}], "near_atoms_angstrom": {"O262": [0.0, 0.0, 0.0], "Si169": [1.38, 0.79, -0.07], "Hf46": [0.35, -1.29, -1.56], "O233": [2.22, -0.3, -0.93], "O121": [-0.4, 0.39, -2.56], "O254": [1.98, 1.04, 1.39], "O214": [1.26, 2.14, -1.0], "O243": [-1.17, -2.37, -1.09], "O241": [-2.03, 2.05, -0.37], "O210": [0.15, -0.01, 3.0], "O225": [1.42, -2.78, -0.53], "Si162": [1.74, 0.11, 2.66], "Hf41": [-0.51, 2.47, -2.07], "O197": [-3.32, -0.53, -0.49], "O235": [2.24, -1.42, 2.49], "Si165": [-1.68, 3.37, 0.58], "O213": [-0.78, 3.24, 1.92]}, "PBEsol's initial-state changes of the near atoms' lines, with no hole, eV": {"Si169 2p": -1.51, "Hf46 4f": -0.74, "O233 1s": -1.14, "O121 1s": -0.55, "O254 1s": -1.06, "O214 1s": -0.62, "O243 1s": -0.51, "O241 1s": -0.51, "O210 1s": -0.54, "O225 1s": -0.5, "Si162 2p": -0.62, "Hf41 4f": -0.31, "O197 1s": -0.4, "O235 1s": -0.51, "Si165 2p": -0.35, "O213 1s": -0.31}}], "agreement_of_the_functionals_on_the_changes": {"margin": 0.1, "all methods": {"on_each_atom's_sign": {"agree": 3, "disagree": 0, "too_close_to_tell": 1}, "on_each_pair's_order": {"agree": 6, "disagree": 0}}, "r²SCAN against HSE06": {"on_each_atom's_sign": {"agree": 3, "disagree": 0, "too_close_to_tell": 1}, "on_each_pair's_order": {"agree": 6, "disagree": 0}, "mean_difference": 0.0, "mean_absolute_difference_as_percent_of_the_mean_size": 3.7, "mean_absolute_difference_in_changes_between_atoms_as_percent_of_their_mean_size": 3.7}, "PBEsol against HSE06": {"on_each_atom's_sign": {"agree": 3, "disagree": 0, "too_close_to_tell": 1}, "on_each_pair's_order": {"agree": 6, "disagree": 0}, "mean_difference": 0.0425, "mean_absolute_difference_as_percent_of_the_mean_size": 7.1, "mean_absolute_difference_in_changes_between_atoms_as_percent_of_their_mean_size": 6.5}}, "median minutes for one hole on 32 CPUs, with each functional starting from the last one's orbitals": {"PBEsol": 5.8, "r²SCAN": 6.4, "HSE06": 41.5}, "run_times": ["single points of the ground state in VASP, in PBEsol, then r²SCAN, then HSE06, 3 runs (261 to 262 atoms): 3,910 to 4,098 s each on 32 vCPUs (AMD EPYC, Intel Xeon).", "single points with a core hole in VASP, in PBEsol, then r²SCAN, then HSE06, 17 runs (261 to 262 atoms): 2,312 to 6,520 s each on 32 vCPUs (AMD EPYC, Intel Xeon).", "single points with a core hole and no empty bands in VASP, from PBEsol's ground state, in PBEsol, then r²SCAN (262 atoms): 1,131 s on 32 vCPUs (AMD EPYC).", "single points with a core hole and no empty bands in VASP, from PBEsol's ground state, in PBEsol (262 atoms): 680 s on 32 vCPUs (AMD EPYC)."]}